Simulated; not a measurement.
{"formula": "C10H2Cl4F3NO2", "space_group": "P-1", "property": "electric field gradients and quadrupole couplings", "method": {"name": "r²SCAN+rVV10", "program": "dft", "known_error": "In our tests on 74 crystals, 83 quadrupole couplings of various elements lay typically 10% from the measured ones, and within 25% four times in five, though small ones can be far off."}, "notes": ["The gradients are for atoms at rest. Vzz is the tensor's principal value of largest size. A coupling is the size of eQVzz/h, for the isotope's tabulated quadrupole moment Q (Stone, IAEA, INDC(NDS)-0833, 2021). A site's number counts its element's sites in the structure's order.", "Our tests had no ²H, and no ¹⁴N in a molecule. Where water or a CH₃, NH₃ or NH₄ group turns, a measured coupling is an average, and can be far smaller.", "The remaining notes are on the crystal's structure and ground state.", "In a crystal of molecules, the gap in r²SCAN+rVV10 was typically 35 to 45% narrower than by G₀W₀ in our tests."], "caution": "Some of these results are doubtful; see the notes after them.", "structure": {"cell": {"a": 4.789, "b": 10.842, "c": 12.069, "alpha": 102.31, "beta": 102.35, "gamma": 92.72}, "sites": [["C", "2i", 0.0611, 0.4926, 0.2107], ["C", "2i", 0.0752, 0.3813, 0.6315], ["C", "2i", 0.0686, 0.386, 0.1253], ["C", "2i", 0.0909, 0.7266, 0.875], ["C", "2i", 0.105, 0.51, 0.7079], ["C", "2i", 0.1052, 0.9196, 0.3453], ["C", "2i", 0.2206, 0.6206, 0.239], ["C", "2i", 0.2431, 0.7308, 0.7884], ["C", "2i", 0.2434, 0.8159, 0.3976], ["C", "2i", 0.2555, 0.6205, 0.7045], ["H", "2i", 0.2094, 0.8282, 0.4856], ["H", "2i", 0.4723, 0.8256, 0.401], ["O", "2i", 0.1896, 0.341, 0.5527], ["O", "2i", 0.4046, 0.6596, 0.197], ["N", "2i", 0.122, 0.6909, 0.3323], ["Cl", "2i", 0.1034, 0.8581, 0.9823], ["Cl", "2i", 0.2632, 0.3888, 0.0222], ["Cl", "2i", 0.4212, 0.87, 0.7864], ["Cl", "2i", 0.4536, 0.6249, 0.6032], ["F", "2i", 0.1459, 0.916, 0.2383], ["F", "2i", 0.1801, 0.0877, 0.663], ["F", "2i", 0.2173, 0.0343, 0.4129]], "relaxed_in": "r²SCAN+rVV10", "starting_structure": "a measured one from the Crystallography Open Database"}, "values": {"sites": {"C1": {"Vzz_1e21_V_per_m2": 1.68, "asymmetry": 0.49}, "C2": {"Vzz_1e21_V_per_m2": 3.27, "asymmetry": 0.66}, "C3": {"Vzz_1e21_V_per_m2": -2.57, "asymmetry": 0.65}, "C4": {"Vzz_1e21_V_per_m2": -2.25, "asymmetry": 0.8}, "C5": {"Vzz_1e21_V_per_m2": 1.65, "asymmetry": 0.49}, "C6": {"Vzz_1e21_V_per_m2": -4.21, "asymmetry": 0.04}, "C7": {"Vzz_1e21_V_per_m2": 3.13, "asymmetry": 0.73}, "C8": {"Vzz_1e21_V_per_m2": -2.32, "asymmetry": 0.9}, "C9": {"Vzz_1e21_V_per_m2": 3.22, "asymmetry": 0.68}, "C10": {"Vzz_1e21_V_per_m2": -2.55, "asymmetry": 0.55}, "H1": {"Vzz_1e21_V_per_m2": 2.64, "asymmetry": 0.08, "isotope": "2H", "quadrupole_coupling_size_MHz": 0.183, "highest_NQR_line_MHz": 0.141}, "H2": {"Vzz_1e21_V_per_m2": 2.67, "asymmetry": 0.07, "isotope": "2H", "quadrupole_coupling_size_MHz": 0.184, "highest_NQR_line_MHz": 0.142}, "O1": {"Vzz_1e21_V_per_m2": -15.6, "asymmetry": 0.05, "isotope": "17O", "quadrupole_coupling_size_MHz": 9.67, "highest_NQR_line_MHz": 2.9}, "O2": {"Vzz_1e21_V_per_m2": -16.2, "asymmetry": 0.12, "isotope": "17O", "quadrupole_coupling_size_MHz": 10.0, "highest_NQR_line_MHz": 3.0}, "N": {"Vzz_1e21_V_per_m2": -7.55, "asymmetry": 0.26, "isotope": "14N", "quadrupole_coupling_size_MHz": 3.73, "highest_NQR_line_MHz": 3.04}, "Cl1": {"Vzz_1e21_V_per_m2": 37.7, "asymmetry": 0.24, "Vzz_axis": "towards a neighbouring C", "isotope": "35Cl", "quadrupole_coupling_size_MHz": 74.4, "highest_NQR_line_MHz": 37.5}, "Cl2": {"Vzz_1e21_V_per_m2": 37.6, "asymmetry": 0.23, "Vzz_axis": "towards a neighbouring C", "isotope": "35Cl", "quadrupole_coupling_size_MHz": 74.4, "highest_NQR_line_MHz": 37.5}, "Cl3": {"Vzz_1e21_V_per_m2": 37.5, "asymmetry": 0.24, "Vzz_axis": "towards a neighbouring C", "isotope": "35Cl", "quadrupole_coupling_size_MHz": 74.0, "highest_NQR_line_MHz": 37.3}, "Cl4": {"Vzz_1e21_V_per_m2": 37.6, "asymmetry": 0.23, "Vzz_axis": "towards a neighbouring C", "isotope": "35Cl", "quadrupole_coupling_size_MHz": 74.2, "highest_NQR_line_MHz": 37.4}, "F1": {"Vzz_1e21_V_per_m2": 27.3, "asymmetry": 0.06}, "F2": {"Vzz_1e21_V_per_m2": 27.2, "asymmetry": 0.04}, "F3": {"Vzz_1e21_V_per_m2": 27.1, "asymmetry": 0.03}}}, "ground_state": {"method": "r²SCAN+rVV10", "program": "dft", "energy_above_hull_meV_per_atom": 145, "magnetic_order": "none"}, "notes_on_the_results": {"notes": ["By Löwdin's projections, Cl1's p orbital along the axis of Vzz holds 1.23 electrons, and the two across it 1.92 each on average; Cl2's p orbital along the axis of Vzz holds 1.23 electrons, and the two across it 1.92 each on average; Cl4's p orbital along the axis of Vzz holds 1.22 electrons, and the two across it 1.92 each on average. These counts move charge from anions to cations, so they compare only between sites with like neighbours, and to about 0.03 electron. In our tests such counts followed large changes of a gradient, but not always those of about 10%.", "Where the asymmetry is near 1, Vzz's sign and axis say little."]}, "run_times": {"this_property": ["r²SCAN+rVV10 single point with electric field gradients (44 atoms, 72 k-points): 32 s on 16 vCPUs (Intel Xeon).", "r²SCAN+rVV10 single point (44 atoms, 72 k-points): 43 s on 16 vCPUs (AMD EPYC).", "Together these used 20 vCPU-minutes."]}}